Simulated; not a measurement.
{"formula": "Ir4Sn3Ge", "space_group": "Pm", "property": "Bader charges", "method": {"name": "r²SCAN, with Bader's analysis of the density", "program": "our DFT code", "known_error": "In our tests on over 100 crystals, our DFT code's and VASP's mean charges of an element differed by 0.01 e in the median, and by about 0.3 e at most, in perchlorates, where our DFT code's match a calculation with all the electrons."}, "notes": ["Sites are numbered by element in the order of the structure's list, and are given only where an element's atoms differ by 0.05 e or more.", "A Bader charge is not an oxidation state: in a salt it's usually smaller, and in an alloy it also counts how the atoms share the space.", "Our own script averages the atoms' charges, and gives any maximum of the density on a bond between two like atoms of a non-metal or metalloid to those atoms.", "Electrons between the atoms, as in an electride, count as an atom's unless the density has a maximum there.", "The values leave out spin–orbit coupling."], "values": {"mean_charges_e": {"Ir": -0.83, "Sn": 0.92, "Ge": 0.58}, "charges_of_unlike_sites_e": {"Ir1": -0.81, "Ir2": -0.79, "Ir3": -0.88, "Ir4": -0.85, "Sn1": 0.94, "Sn2": 0.95, "Sn3": 0.87}, "mean_basin_volumes_Å3": {"Ir": 20.9, "Sn": 16.7, "Ge": 14.1}}, "structure": {"cell": {"a": 5.661, "b": 3.915, "c": 6.668, "beta": 90.14}, "sites": [["Ir", "1a", 0, 0, 0], ["Ir", "1a", 0.4835, 0, 0.9683], ["Ir", "1b", 0.0057, 0.5, 0.4947], ["Ir", "1b", 0.4862, 0.5, 0.5374], ["Sn", "1a", 0.2718, 0, 0.3293], ["Sn", "1a", 0.7689, 0, 0.6568], ["Sn", "1b", 0.722, 0.5, 0.1675], ["Ge", "1b", 0.2185, 0.5, 0.8409]], "relaxed_in": "r²SCAN", "starting_structure": "a calculated one from the Open Quantum Materials Database"}, "ground_state": {"method": "r²SCAN", "program": "our DFT code", "energy_above_hull_meV_per_atom": 45, "magnetic_order": "none"}, "run_times": {"this_property": ["Our DFT code, r²SCAN single point with Bader charges (8 atoms, 600 k-points): 19 s on 16 vCPUs (AMD EPYC)."]}}